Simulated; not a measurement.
{"formula": "AgAuBr4", "space_group": "C2/c", "property": "Mössbauer parameters", "of": {"nucleus": "197Au"}, "method": {"name": "r²SCAN+rVV10", "program": "dft", "known_error": "Those of linear gold(I) were 11 to 38% too small, and those of square-planar gold(III) up to 1.9 mm/s off, most of all where the measured one is near zero."}, "notes": ["Spin–orbit coupling is left out, which can move the gradients at and beside Au. In our tests it moved some heavy elements' by next to nothing, and Bi's in Bi₂Se₃ by over half.", "Where the asymmetry is near 1, the signs and Vzz's axis say little.", "The remaining notes are on the crystal's structure and ground state.", "r²SCAN+rVV10 puts Cu's and Ag's filled d levels too high, so such a compound's gap is typically 1 to 2 eV too narrow, and can close."], "structure": {"cell": {"a": 13.212, "b": 4.137, "c": 13.594, "beta": 117.31}, "sites": [["Ag", "4e", 0, 0.4809, 0.25], ["Au", "4a", 0, 0, 0], ["Br", "8f", 0.1216, 0.0108, 0.4072], ["Br", "8f", 0.142, 0.3278, 0.6522]], "relaxed_in": "r²SCAN+rVV10", "starting_structure": "a guess, made by putting other elements into another crystal's structure, and relaxing or resizing it with learned potentials"}, "values": {"sites": {"Au": {"isomer_shift_mm_per_s": null, "quadrupole_splitting_mm_per_s": -0.07, "Vzz_1e21_V_per_m2": -0.59, "asymmetry": 0.84, "Vzz_axis": "at 51° to its shortest bond (to Br)"}}}, "ground_state": {"method": "r²SCAN+rVV10", "program": "dft", "energy_above_hull_meV_per_atom": 0, "magnetic_order": "none"}, "notes_on_the_results": {"notes": ["The parameters are for atoms at rest. Velocities are for the γ ray of 77.3 keV. The splitting has the sign of eQVzz, for the ground level's tabulated quadrupole moment Q of +547 mb (Stone, IAEA, INDC(NDS)-0833, 2021).", "At Au the isomer shift comes out as +0.31 mm/s.", "By Löwdin's projections in the DFT code, Au's d orbitals hold 9.38 electrons, and dxy + dx²−y² − (dxz + dyz)/2 − dz² is −0.19, with z along the axis of Vzz. These counts move charge from anions to cations, so they compare only between sites with like neighbours, and to about 0.03 electron. A positive imbalance makes Vzz more positive, but uneven p orbitals, which aren't counted, often outweigh it.", "The isomer shift is against a source in Pt, from the density at the nucleus by a straight line that is fitted to the measured shifts of 12 sites. It misses those by nearly a fifth of their range, so the shift isn't given as a value."]}, "run_times": {"this_property": ["r²SCAN+rVV10 single point with electric field gradients (12 atoms, 135 k-points): 51 s on 4 vCPUs (Intel Xeon).", "r²SCAN+rVV10 single point (12 atoms, 135 k-points): 17 s on 16 vCPUs (Intel Xeon).", "Together these used 7.9 vCPU-minutes."]}}